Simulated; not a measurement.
{"material": "amorphous Si₂Ta₂O₉ on Si₃Ge", "family": "amorphous insulators on silicon, germanium and other cubic channels", "design": {"channel": "Si3Ge", "host": "Ta", "guest": "Si", "share": 0.5, "nitrogen": 0}, "what": "one cell of amorphous Si₂Ta₂O₉", "formula": "Ta16O72Si16", "method": "Quenched from the melt with the learned potential PET-MAD, which also gave the vibrations, and relaxed with its cell in r²SCAN (our DFT code). The gap with vibrations is from one snapshot, so its difference from the gap at rest is noisy. A gap is at Γ. It passes over one filled level for every 20 anions, and up to as many empty ones that are spread over fewer than ten atoms. The optical permittivity is from r²SCAN in VASP.", "check_against_measurements": {"summary": "This method failed its check, against internal photoemission from one group on 12 channels and photoemission from seven groups on silicon. Between channels, a change in the insulator's conduction edge over the channel's valence edge was 0.68 eV off (root mean square), where 0.5 was allowed and predicting no change gives 0.70. A change of insulator was 0.69 eV off for electrons, against 0.64, and 0.87 for holes, against 0.92. Without silica, both were about twice as far off as predicting no change. Against internal photoemission, the conduction edges of insulators other than silica lay 0.5 eV too low on silicon, on average, and 0.5 eV too high on germanium. Barriers for holes were 0.7 eV too high on average, and Al₂O₃'s and HfO₂'s on silicon 0.9 to 2.3 eV too high. Nine of the alloy channels weren't compared, SiGe among them. The channel's gap, which the barrier for electrons subtracts, is unchecked, as are the density, the permittivity and the bonds.", "properties": {}}, "caveats": ["By our own rule, a cell is partly crystallised if its cations' strongest Bragg peak is over half a perfect crystal's. Glassy ones have 0.15 to 0.4 of it, and some lie between.", "The hybrid's gaps of these glasses can miss those of real films by about 2 eV either way. Silica's is 9.9 eV against a measured 8.9 (Afanas'ev and Stesmans, 2000)."], "quench_ps": 13.8, "partly_crystallised": false, "density_g_cm3": 4.342, "optical_permittivity_zz": 2.848, "gap_ev": {"r2scan": 4.243, "hse06": 5.34, "dielectric_dependent_pbe0": 7.083, "dielectric_dependent_pbe0_with_vibrations": 6.873}, "cations": {"Si": {"anions_around": 4.0, "median_bond_angstrom": 1.62}, "Ta": {"anions_around": 5.125, "median_bond_angstrom": 1.929}}, "largest_force_left_ev_angstrom": 0.023, "structure_from_learned_potential": {"lattice_angstrom": [[11.933, 0.0, 0.0], [0.0, 11.933, 0.0], [0.0, 0.0, 11.933]], "sites_fractional": [["O", 0.1215, 0.2625, 0.2963], ["O", 0.5314, 0.4123, 0.7962], ["Ta", 0.7066, 0.8807, 0.972], ["O", 0.9096, 0.6647, 0.9908], ["Si", 0.4741, 0.4624, 0.6807], ["O", 0.0244, 0.398, 0.7567], ["O", 0.1575, 0.4259, 0.5679], ["O", 0.4924, 0.9369, 0.7213], ["O", 0.2255, 0.4672, 0.1961], ["O", 0.78, 0.2296, 0.8691], ["O", 0.8633, 0.8789, 0.0061], ["O", 0.788, 0.4769, 0.8029], ["Ta", 0.8756, 0.3509, 0.7945], ["O", 0.7274, 0.5384, 0.0159], ["O", 0.0002, 0.9798, 0.5823], ["Ta", 0.4152, 0.8777, 0.8443], ["Si", 0.277, 0.3699, 0.5353], ["O", 0.3073, 0.2708, 0.1168], ["Ta", 0.2668, 0.3142, 0.2675], ["O", 0.0276, 0.7702, 0.6382], ["Ta", 0.6725, 0.7535, 0.2349], ["O", 0.64, 0.9818, 0.0786], ["Si", 0.821, 0.0952, 0.868], ["Si", 0.6718, 0.126, 0.5326], ["O", 0.7329, 0.4674, 0.4326], ["Ta", 0.4863, 0.9685, 0.1328], ["O", 0.177, 0.0642, 0.4696], ["O", 0.3522, 0.461, 0.9048], ["O", 0.2472, 0.7246, 0.2089], ["O", 0.5444, 0.8402, 0.2282], ["O", 0.2083, 0.0927, 0.7038], ["O", 0.0997, 0.845, 0.1008], ["O", 0.2687, 0.2372, 0.5457], ["Si", 0.2885, 0.1025, 0.811], ["O", 0.6003, 0.0585, 0.4403], ["O", 0.331, 0.9041, 0.1278], ["Ta", 0.8403, 0.2547, 0.0444], ["Si", 0.3611, 0.2024, 0.0119], ["O", 0.9355, 0.4035, 0.3795], ["O", 0.5301, 0.4593, 0.0338], ["O", 0.9272, 0.1601, 0.4338], ["Si", 0.0362, 0.8574, 0.5349], ["Si", 0.9335, 0.6727, 0.6516], ["O", 0.4113, 0.0657, 0.5617], ["Si", 0.2214, 0.9504, 0.4097], ["O", 0.9494, 0.8198, 0.4357], ["O", 0.8965, 0.6619, 0.7781], ["Si", 0.2146, 0.8578, 0.1783], ["O", 0.727, 0.773, 0.3872], ["O", 0.8678, 0.1041, 0.9986], ["O", 0.0371, 0.6328, 0.1544], ["O", 0.3624, 0.4006, 0.635], ["Ta", 0.6027, 0.3684, 0.4411], ["Ta", 0.2959, 0.5887, 0.8335], ["O", 0.904, 0.2325, 0.191], ["O", 0.165, 0.8543, 0.4894], ["O", 0.5558, 0.4551, 0.572], ["O", 0.7265, 0.0006, 0.8595], ["O", 0.6902, 0.7632, 0.0787], ["Ta", 0.1845, 0.6029, 0.1328], ["O", 0.4198, 0.5806, 0.7268], ["O", 0.7842, 0.0608, 0.5654], ["O", 0.4909, 0.254, 0.4443], ["Ta", 0.6527, 0.4646, 0.1442], ["Si", 0.1803, 0.1433, 0.5793], ["O", 0.1702, 0.9291, 0.2848], ["O", 0.7016, 0.7466, 0.8687], ["O", 0.7039, 0.3128, 0.085], ["O", 0.4584, 0.2742, 0.9523], ["O", 0.8839, 0.6179, 0.3699], ["Ta", 0.9245, 0.1165, 0.6135], ["O", 0.8587, 0.2684, 0.664], ["Si", 0.0861, 0.4801, 0.6679], ["Si", 0.4837, 0.0693, 0.6731], ["O", 0.9267, 0.3518, 0.9602], ["Si", 0.8455, 0.7306, 0.4374], ["O", 0.9922, 0.5567, 0.6103], ["Si", 0.4762, 0.403, 0.9227], ["O", 0.2177, 0.6157, 0.9793], ["O", 0.4149, 0.1331, 0.7709], ["O", 0.5129, 0.8714, 0.9615], ["Ta", 0.9682, 0.2607, 0.3311], ["O", 0.0605, 0.2015, 0.5978], ["O", 0.1742, 0.5563, 0.7438], ["Ta", 0.9508, 0.7752, 0.0965], ["O", 0.8, 0.4674, 0.2214], ["O", 0.4981, 0.0631, 0.2514], ["O", 0.7023, 0.2514, 0.485], ["O", 0.8508, 0.7813, 0.2112], ["O", 0.421, 0.0854, 0.0408], ["O", 0.3019, 0.3992, 0.4037], ["O", 0.6015, 0.1304, 0.6511], ["Si", 0.8345, 0.4945, 0.3498], ["O", 0.3374, 0.7443, 0.835], ["O", 0.2612, 0.1814, 0.9172], ["Ta", 0.4471, 0.0972, 0.4045], ["O", 0.3542, 0.9603, 0.3913], ["O", 0.3336, 0.1875, 0.3213], ["O", 0.5845, 0.394, 0.2819], ["O", 0.6229, 0.6069, 0.2244], ["O", 0.2951, 0.9736, 0.8616], ["O", 0.9156, 0.0828, 0.7727], ["Ta", 0.7921, 0.6206, 0.896], ["O", 0.8288, 0.6983, 0.5692]]}, "structure_after_r2scan": {"lattice_angstrom": [[12.091, 0.051, 0.102], [0.051, 12.182, -0.093], [0.102, -0.093, 11.677]], "sites_fractional": [["O", 0.126, 0.2748, 0.2918], ["O", 0.5342, 0.4139, 0.7977], ["Ta", 0.7126, 0.8777, 0.967], ["O", 0.9062, 0.6568, 0.9952], ["Si", 0.4729, 0.4599, 0.6835], ["O", 0.0147, 0.406, 0.7521], ["O", 0.1623, 0.425, 0.5754], ["O", 0.4906, 0.9318, 0.7148], ["O", 0.2322, 0.474, 0.2075], ["O", 0.7733, 0.2295, 0.8656], ["O", 0.8652, 0.8725, 0.0012], ["O", 0.7865, 0.4787, 0.7977], ["Ta", 0.8709, 0.3523, 0.7906], ["O", 0.721, 0.5396, 0.0115], ["O", 0.9937, 0.9806, 0.571], ["Ta", 0.4134, 0.8726, 0.8403], ["Si", 0.2797, 0.3664, 0.5444], ["O", 0.3199, 0.2764, 0.1201], ["Ta", 0.2726, 0.3198, 0.2718], ["O", 0.0236, 0.7787, 0.6382], ["Ta", 0.6688, 0.7534, 0.2351], ["O", 0.6383, 0.9733, 0.0765], ["Si", 0.8098, 0.0965, 0.8645], ["Si", 0.6707, 0.1253, 0.528], ["O", 0.7328, 0.4597, 0.4333], ["Ta", 0.484, 0.9623, 0.1276], ["O", 0.1775, 0.0658, 0.4761], ["O", 0.3537, 0.4615, 0.9066], ["O", 0.2441, 0.7334, 0.2198], ["O", 0.5418, 0.8385, 0.2275], ["O", 0.2139, 0.092, 0.7113], ["O", 0.0997, 0.8423, 0.1003], ["O", 0.2649, 0.2373, 0.5522], ["Si", 0.2941, 0.0973, 0.8186], ["O", 0.5971, 0.0618, 0.435], ["O", 0.3297, 0.9009, 0.121], ["Ta", 0.8336, 0.2534, 0.0422], ["Si", 0.3702, 0.2024, 0.0144], ["O", 0.9355, 0.4069, 0.373], ["O", 0.5271, 0.4588, 0.0375], ["O", 0.9382, 0.171, 0.4338], ["Si", 0.0323, 0.8587, 0.529], ["Si", 0.9391, 0.6764, 0.6505], ["O", 0.413, 0.0714, 0.5637], ["Si", 0.2201, 0.9556, 0.4093], ["O", 0.9491, 0.8129, 0.4303], ["O", 0.9022, 0.6593, 0.7797], ["Si", 0.2131, 0.8602, 0.1763], ["O", 0.727, 0.772, 0.3889], ["O", 0.8534, 0.1028, 0.9981], ["O", 0.0418, 0.6354, 0.1562], ["O", 0.365, 0.3917, 0.6453], ["Ta", 0.6014, 0.3657, 0.4409], ["Ta", 0.2972, 0.5885, 0.8383], ["O", 0.9044, 0.236, 0.1876], ["O", 0.1603, 0.8584, 0.4828], ["O", 0.5516, 0.4547, 0.5703], ["O", 0.7217, 0.9986, 0.857], ["O", 0.6917, 0.7631, 0.0767], ["Ta", 0.1896, 0.6077, 0.1459], ["O", 0.4184, 0.577, 0.7262], ["O", 0.7859, 0.065, 0.5506], ["O", 0.4921, 0.2538, 0.4413], ["Ta", 0.6504, 0.4667, 0.1441], ["Si", 0.1807, 0.1438, 0.5885], ["O", 0.1714, 0.9411, 0.2804], ["O", 0.7049, 0.7453, 0.8631], ["O", 0.7005, 0.3162, 0.0845], ["O", 0.4618, 0.2749, 0.9494], ["O", 0.8767, 0.6144, 0.3668], ["Ta", 0.923, 0.1175, 0.6069], ["O", 0.8574, 0.2671, 0.6588], ["Si", 0.0872, 0.4856, 0.6715], ["Si", 0.487, 0.0632, 0.6744], ["O", 0.9208, 0.3457, 0.9546], ["Si", 0.8447, 0.7282, 0.4353], ["O", 0.0071, 0.5678, 0.6055], ["Si", 0.4751, 0.4027, 0.9247], ["O", 0.2305, 0.621, 0.9913], ["O", 0.4201, 0.1244, 0.7785], ["O", 0.5092, 0.8681, 0.9586], ["Ta", 0.974, 0.267, 0.3254], ["O", 0.0607, 0.1958, 0.6136], ["O", 0.1725, 0.5539, 0.7557], ["Ta", 0.9528, 0.77, 0.0951], ["O", 0.7967, 0.468, 0.2166], ["O", 0.4936, 0.0574, 0.2488], ["O", 0.698, 0.2497, 0.4848], ["O", 0.8514, 0.7784, 0.2097], ["O", 0.4276, 0.0862, 0.0408], ["O", 0.3101, 0.3982, 0.4125], ["O", 0.6045, 0.1207, 0.6526], ["Si", 0.8315, 0.4921, 0.3478], ["O", 0.3375, 0.7417, 0.8308], ["O", 0.2671, 0.1786, 0.9258], ["Ta", 0.4441, 0.0993, 0.4031], ["O", 0.3515, 0.9639, 0.3929], ["O", 0.3305, 0.1902, 0.3252], ["O", 0.5819, 0.398, 0.2811], ["O", 0.6216, 0.6095, 0.2246], ["O", 0.2978, 0.9702, 0.8661], ["O", 0.9048, 0.0812, 0.7672], ["Ta", 0.7916, 0.62, 0.8942], ["O", 0.8331, 0.6968, 0.5703]]}, "run_times": ["r²SCAN and HSE06 on the channel's crystal in our DFT code (8 atoms): 120 s on 16 vCPUs (Intel Xeon).", "melt, quench and vibrations of the glass with PET-MAD, 6 runs (104 atoms): 1,718 to 2,191 s each on 4 vCPUs (AMD EPYC).", "r²SCAN relaxation of the glass in our DFT code, 6 runs (104 atoms): 182 to 539 s each on 16 vCPUs (AMD EPYC, Intel Xeon).", "levels of the glass in our DFT code, once with HSE06 and twice with dielectric-dependent PBE0, 6 runs (104 atoms): 229 to 577 s each on 16 vCPUs (AMD EPYC, Intel Xeon).", "melt and quench of the insulator on the channel with PET-MAD, 10 runs (221 atoms): 585 to 1,958 s each on 16 vCPUs (AMD EPYC, Intel Xeon).", "r²SCAN relaxation of the stack in our DFT code, 10 runs (221 atoms): 124 to 564 s each on 16 vCPUs (AMD EPYC, Intel Xeon)."]}